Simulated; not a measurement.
{"formula": "Ag2SeF6", "space_group": "C2/m", "property": "Seebeck coefficient against doping and temperature", "of": {"carriers": "electrons"}, "method": {"name": "Boltzmann equation at a constant relaxation time, on r²SCAN's bands with spin–orbit coupling", "program": "The DFT code and BoltzTraP2 26.3.1", "known_error": "In our only tests with gaps over 1 eV in r²SCAN, on three oxides and TiCoSb, whose gaps reach 2.2 eV, it fell short of all 14 measured coefficients, typically by a third."}, "notes": ["BoltzTraP2 interpolated the bands from 354 k-points that symmetry leaves distinct, and misses further points near the edges by about 1 meV.", "Each mass is that of one parabolic band with as many electrons and the same conductivity or Seebeck coefficient.", "The values without an axis are for grains of all orientations side by side. In so low a symmetry the axes are the conductivity's principal ones, which are found anew at each doping and temperature.", "While one sign of carrier conducts, the coefficient depends on how the relaxation time changes with energy, and not on its length. The second set of values has scattering in proportion to the density of states, which in doped crystals missed measurements by more, nearly always falling short, and sometimes had the wrong sign.", "Doping only moves the Fermi level in the static crystal's bands, which is crude at 10²¹ per cm³. Phonon drag and polarons are left out, and whether the crystal can be so doped or so heated isn't calculated.", "The remaining notes are on the crystal's structure and ground state.", "r²SCAN puts Cu's and Ag's filled d levels too high, so such a compound's gap is typically 1 to 2 eV too narrow, and can close."], "structure": {"cell": {"a": 6.747, "b": 7.323, "c": 5.803, "beta": 113.77}, "sites": [["Ag", "4i", 0.3525, 0, 0.6293], ["Se", "2a", 0, 0, 0], ["F", "4i", 0.2938, 0, 0.0199], ["F", "8j", 0.0867, 0.1786, 0.2724]], "relaxed_in": "r²SCAN", "starting_structure": "a calculated one from the Alexandria database"}, "values": {"net_doping_per_cm3": [1e+18, 1e+19, 1e+20, 1e+21], "seebeck_coefficient_microvolt_per_K": {"300 K": [-554, -358, -189, -98], "600 K": [-706, -508, -318, -158], "900 K": [-772, -574, -378, -194]}, "seebeck_coefficient_with_scattering_by_density_of_states_microvolt_per_K": {"300 K": [-470, -274, -96, -13], "600 K": [-585, -388, -198, -69], "900 K": [-671, -473, -280, -127]}, "seebeck_coefficient_by_axis_microvolt_per_K": {"best conducting": {"300 K": [-552, -357, -186, -99], "600 K": [-704, -507, -316, -158], "900 K": [-770, -572, -376, -191]}, "second": {"300 K": [-554, -359, -192, -104], "600 K": [-714, -517, -327, -166], "900 K": [-781, -583, -387, -202]}, "third": {"300 K": [-557, -361, -189, -84], "600 K": [-695, -498, -307, -145], "900 K": [-762, -564, -368, -185]}}, "conductivity_over_relaxation_time_1e18_per_ohm_m_s": {"300 K": [0.022, 0.22, 2.1, 16], "600 K": [0.017, 0.17, 1.7, 14], "900 K": [0.014, 0.14, 1.4, 13]}, "conductivity_over_relaxation_time_by_axis_1e18_per_ohm_m_s": {"best conducting": {"300 K": [0.035, 0.35, 3.3, 26], "600 K": [0.027, 0.27, 2.7, 23], "900 K": [0.022, 0.22, 2.2, 20]}, "second": {"300 K": [0.019, 0.19, 1.8, 15], "600 K": [0.016, 0.16, 1.5, 14], "900 K": [0.013, 0.13, 1.3, 12]}, "third": {"300 K": [0.011, 0.11, 1.0, 7.8], "600 K": [0.0082, 0.082, 0.79, 6.4], "900 K": [0.0064, 0.064, 0.63, 5.5]}}, "fermi_level_above_the_conduction_band_bottom_eV": {"300 K": [-0.1, -0.04, 0.04, 0.15], "600 K": [-0.27, -0.15, -0.03, 0.12], "900 K": [-0.48, -0.3, -0.12, 0.08]}, "conductivity_mass_in_electron_masses": {"300 K": [1.3, 1.3, 1.4, 1.7], "600 K": [1.6, 1.7, 1.7, 2.0], "900 K": [2.0, 2.0, 2.0, 2.2]}, "seebeck_mass_in_electron_masses": {"300 K": [1.6, 1.6, 1.9, 3.5], "600 K": [2.6, 2.6, 2.7, 3.3], "900 K": [2.9, 2.9, 2.9, 3.0]}, "highest_power_factor_over_relaxation_time_1e10_W_per_m_K2_s": {"300 K": 15, "600 K": 36, "900 K": 47}, "doping_at_that_power_factor_per_cm3": {"300 K": 1e+21, "600 K": 1e+21, "900 K": 1e+21}, "seebeck_coefficient_at_that_power_factor_microvolt_per_K": {"300 K": -98, "600 K": -158, "900 K": -194}, "with_a_coefficient_of_at_least_100_microvolt_per_K": {"highest_power_factor_over_relaxation_time_1e10_W_per_m_K2_s": {"300 K": 15}, "doping_at_that_power_factor_per_cm3": {"300 K": 9e+20}, "seebeck_coefficient_at_that_power_factor_microvolt_per_K": {"300 K": -101}}, "gap_of_these_bands_eV": 2.7}, "ground_state": {"method": "r²SCAN", "program": "dft", "energy_above_hull_meV_per_atom": 56, "magnetic_order": "none"}, "notes_on_the_results": {"notes": ["The bands have a gap of 2.70 eV, against a gap of 2.74 eV without spin–orbit coupling.", "Within 0.3 eV of their bottom, the conduction bands have minima at the zone-boundary point k = (0, 0, 0.5) (one valley) and at the zone-boundary point k = (0.5, 0.5, 0) (2 valleys, 0.10 eV higher). Here k is in the reciprocal axes of the conventional cell. Valleys with a barrier of under 15 meV between them count as one.", "The highest power factor is sought among the dopings of 10¹⁷ to 10²¹ per cm³ that give the coefficient the carriers' own sign, and leave the Fermi level within 0.5 eV of the gap. At 300, 600 and 900 K it is still rising at one of those limits. At 300 K its coefficient is under 100 μV/K in size, so the carriers' own conduction of heat would leave a poor thermoelectric."]}, "run_times": {"this_property": ["r²SCAN+SOC single point with band energies, 2 runs (9 atoms, 100 k-points): 8 s (bands at 97 k-points) and 20 s (bands at 297 k-points) on 16 vCPUs (AMD EPYC).", "BoltzTraP2, band interpolation and Boltzmann transport (9 atoms, 8 bands, 354 irreducible k-points): 4 s on 4 vCPUs (AMD EPYC).", "BoltzTraP2, band interpolation and search for valleys (9 atoms, 8 bands, 354 irreducible k-points): 2 s on 4 vCPUs (AMD EPYC).", "Together these used 7.9 vCPU-minutes."]}}